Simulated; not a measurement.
{"formula": "C6H12Cl2MnN4O2", "space_group": "P2_1/c", "property": "Bader charges", "method": {"name": "r²SCAN+rVV10, with Bader's analysis of the density", "program": "our DFT code", "known_error": "In our tests on over 100 crystals, our DFT code's and VASP's mean charges of an element differed by 0.01 e in the median, and by about 0.3 e at most, in perchlorates, where our DFT code's match a calculation with all the electrons."}, "notes": ["Sites are numbered by element in the order of the structure's list, and are given only where an element's atoms differ by 0.05 e or more.", "A Bader charge is not an oxidation state: in a salt it's usually smaller, and in an alloy it also counts how the atoms share the space.", "Our own script averages the atoms' charges, and gives any maximum of the density on a bond between two like atoms of a non-metal or metalloid to those atoms.", "The remaining notes are on the crystal's structure and ground state.", "Without a U, the gap in r²SCAN+rVV10 of a compound with moments on an open d shell can be several times too narrow.", "r²SCAN+rVV10 can choose the wrong magnetic order, or give one to a crystal that really has none."], "values": {"mean_charges_e": {"Mn": 1.52, "C": 0.62, "O": -1.26, "N": -1.34, "H": 0.35, "Cl": -0.76}, "charges_of_unlike_sites_e": {"C1": 0.41, "C2": 1.08, "C3": 0.36, "H1": 0.61, "H2": 0.61, "H3": 0.1, "H4": 0.14, "H5": 0.5, "H6": 0.12}, "mean_basin_volumes_Å3": {"Mn": 10.5, "C": 10.5, "O": 18.4, "N": 14.3, "H": 4.3, "Cl": 31.8}}, "structure": {"cell": {"a": 7.851, "b": 9.125, "c": 7.985, "beta": 95.56}, "sites": [["Mn", "2a", 0, 0, 0], ["C", "4e", 0.3393, 0.0195, 0.2531], ["C", "4e", 0.3634, 0.1531, 0.0334], ["C", "4e", 0.4944, 0.5651, 0.2375], ["O", "4e", 0.085, 0.0319, 0.7485], ["N", "4e", 0.2514, 0.075, 0.1093], ["N", "4e", 0.4819, 0.6502, 0.3776], ["H", "4e", 0.0287, 0.1076, 0.6759], ["H", "4e", 0.0843, 0.5564, 0.179], ["H", "4e", 0.2772, 0.5501, 0.8378], ["H", "4e", 0.3376, 0.2102, 0.9155], ["H", "4e", 0.372, 0.6949, 0.4137], ["H", "4e", 0.3855, 0.5441, 0.1482], ["Cl", "4e", 0.1173, 0.7383, 0.0129]], "relaxed_in": "r²SCAN+rVV10", "starting_structure": "a measured one from the Crystallography Open Database"}, "ground_state": {"method": "r²SCAN+rVV10", "program": "our DFT code", "energy_above_hull_meV_per_atom": 153, "magnetic_order": "antiferromagnetic"}, "run_times": {"this_property": ["Our DFT code, r²SCAN+rVV10 single point with Bader charges (54 atoms, 72 k-points, spin-polarised): 2.9 min on 16 vCPUs (Intel Xeon)."]}}